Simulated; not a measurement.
{"formula": "CaSc2VO6", "space_group": "P1", "property": "Bader charges", "method": {"name": "r²SCAN+U (U = 1 eV on V), with Bader's analysis of the density", "program": "our DFT code", "known_error": "In our tests on over 100 crystals, our DFT code's and VASP's mean charges of an element differed by 0.01 e in the median, and by about 0.3 e at most, in perchlorates, where our DFT code's match a calculation with all the electrons."}, "notes": ["Sites are numbered by element in the order of the structure's list, and are given only where an element's atoms differ by 0.05 e or more.", "A Bader charge is not an oxidation state: in a salt it's usually smaller, and in an alloy it also counts how the atoms share the space.", "Our own script averages the atoms' charges, and gives any maximum of the density on a bond between two like atoms of a non-metal or metalloid to those atoms.", "The remaining notes are on the crystal's structure and ground state.", "r²SCAN+U can choose the wrong magnetic order, or give one to a crystal that really has none.", "A U can give moments to a compound with one d electron that really has none, as it does the metal SrVO₃, and VO₂, whose ions really pair."], "caution": "The crystal's structure or ground state is in some doubt; see the notes after the results.", "values": {"mean_charges_e": {"Ca": 1.57, "Sc": 2.09, "V": 2.21, "O": -1.33}, "charges_of_unlike_sites_e": {"O1": -1.34, "O2": -1.33, "O3": -1.35, "O4": -1.32, "O5": -1.28, "O6": -1.34}, "mean_basin_volumes_Å3": {"Ca": 11.5, "Sc": 8.5, "V": 7.1, "O": 13.6}}, "structure": {"cell": {"a": 5.295, "b": 5.345, "c": 5.648, "alpha": 61.93, "beta": 62.82, "gamma": 60.61}, "sites": [["Ca", "1a", 0, 0, 0], ["Sc", "1a", 0.217, 0.2121, 0.3458], ["Sc", "1a", 0.7186, 0.7298, 0.8235], ["V", "1a", 0.5182, 0.527, 0.4357], ["O", "1a", 0.1313, 0.7916, 0.6227], ["O", "1a", 0.3564, 0.5729, 0.1585], ["O", "1a", 0.4289, 0.1395, 0.6307], ["O", "1a", 0.5697, 0.912, 0.1523], ["O", "1a", 0.7698, 0.4417, 0.6241], ["O", "1a", 0.9065, 0.3618, 0.1507]], "relaxed_in": "r²SCAN+U (U = 1 eV on V)", "starting_structure": "a calculated one from the Alexandria database"}, "ground_state": {"method": "r²SCAN+U", "program": "our DFT code", "energy_above_hull_meV_per_atom": 94, "magnetic_order": "ferromagnetic", "kind_of_order_is_decided_in_this_method": false}, "notes_on_the_results": {"notes": ["The remaining notes are on the crystal's structure and ground state.", "The magnetic order is undecided, since the lowest states are too close to rank with confidence.", "The gap depends on the order: in r²SCAN+U and on the same k-points, another state, with opposed spins and no net moment, has a gap that is 0.10 eV wider."]}, "run_times": {"this_property": ["Our DFT code, r²SCAN+U single point with Bader charges (10 atoms, 392 k-points, spin-polarised): 55 s on 16 vCPUs (AMD EPYC)."]}}